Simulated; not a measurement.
{"formula": "Tl2DyHoSe4", "space_group": "P2/m", "property": "effective masses", "method": {"name": "r²SCAN+rVV10 without spin–orbit coupling or phonons, as the bare bands' conductivity masses, averaged over each edge's carriers at 300 K", "program": "Our DFT code and BoltzTraP2 26.3.1", "known_error": "We have no test with 4f electrons in the core, and in our tests against HSE06 with spin–orbit coupling, r²SCAN's mean masses were 8% off for the electrons of 12 semiconductors and 13% off for the holes of nine, which were mostly too light."}, "notes": ["A carrier's mass is the harmonic mean over directions.", "The distance to the next band is the least at one k-point, among the states within 0.1 eV of the edge.", "Spin–orbit coupling on its heavy atoms can change the masses markedly.", "Real 4f levels, which are left out, can lie within the gap, and then take the place of a band edge.", "Coordinates of k are in the reciprocal axes of the conventional cell.", "The remaining notes are on the crystal's structure and ground state.", "Dy and Ho are calculated as trivalent, with their 4f electrons held in the core, so those moments and levels are left out. Their PAW files are pslibrary's, regenerated with an added f projector that was set by agreement with VASP.", "The gap in r²SCAN+rVV10 is typically 20 to 30% too narrow, by our tests.", "With spin–orbit coupling a gap in r²SCAN+rVV10 is usually too narrow, so it needn't be nearer the real one than the gap without.", "The ground state's values with spin–orbit coupling are our DFT code's without it, plus the changes that VASP finds in r²SCAN, since our DFT code can't add it with our PAW files that hold 4f electrons in the core."], "caution": "The crystal's structure or ground state is in some doubt; see the notes after the results.", "structure": {"cell": {"a": 7.132, "b": 4.118, "c": 8.055, "beta": 107.16}, "sites": [["Tl", "1a", 0, 0, 0], ["Tl", "1e", 0.5, 0.5, 0], ["Dy", "1f", 0, 0.5, 0.5], ["Ho", "1g", 0.5, 0, 0.5], ["Se", "2m", 0.2362, 0, 0.7055], ["Se", "2n", 0.266, 0.5, 0.295]], "relaxed_in": "r²SCAN+rVV10", "starting_structure": "a calculated one from the Alexandria database"}, "values": {"electron_mass_mₑ": 0.8, "electron_masses_by_direction_mₑ": {"along b": 0.6, "at 3° from a": 0.65, "at 3° from the normal to the ab plane": 1.8}, "electron_density_of_states_mass_mₑ": 2.8, "effective_density_of_conduction_states_at_300_K_per_cm3": 1.2e+20, "conduction_bottom_at": "near k = (0.44, 0.44, −0.51)", "distance_to_the_next_conduction_band_eV": 0.0, "hole_mass_mₑ": 0.28, "hole_masses_by_direction_mₑ": {"normal to the ab plane": 0.16, "along a": 0.45, "along b": 0.45}, "hole_density_of_states_mass_mₑ": 0.31, "effective_density_of_valence_states_at_300_K_per_cm3": 4.3e+18, "valence_top_at": "zone-boundary point k = (0, 0, 0.5)", "distance_to_the_next_valence_band_eV": 1.01}, "ground_state": {"method": "r²SCAN+rVV10", "program": "our DFT code", "energy_above_hull_meV_per_atom": 0, "magnetic_order_without_4f_moments": "none"}, "notes_on_the_results": {"notes": ["The remaining notes are on the crystal's structure and ground state.", "The ground state's band edges weren't searched for again with spin–orbit coupling, so its gap with that may be too wide."]}, "run_times": {"this_property": ["Our DFT code, r²SCAN+rVV10 single point with band energies, 5 runs (8 atoms, 48 k-points): from 6 s (bands at 320 k-points) to 13 s (bands at 254 k-points) on 16 vCPUs, summing to 48 s.", "Our DFT code, r²SCAN+rVV10 single point with band energies, 2 runs (8 atoms, 48 k-points): 12 s (bands at 1 k-point) and 17 s (bands at 61 k-points) on 4 vCPUs (Intel Xeon).", "BoltzTraP2, band interpolation and Boltzmann transport (8 atoms, 5 bands, 626 irreducible k-points): 28 s on 4 vCPUs (AMD EPYC).", "Together these used 17 vCPU-minutes."]}}